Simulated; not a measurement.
{"formula": "La2Co2Ga2C", "space_group": "C2/m", "property": "orbital make-up of the electronic states", "method": {"name": "r²SCAN, with Löwdin's projections of the states", "program": "our DFT code", "known_error": "In our tests on 61 crystals, our DFT code and VASP agreed within 0.05 eV on a centre and 1 point on a share nine times in ten, but another choice of orbitals often changes a share by 10 to 60% of itself, and typically moves a centre by 0.1 eV, or by 0.3 for an early metal's d and 0.7 for a metal's p."}, "notes": ["Our DFT code projects the states on free atoms' orbitals, made orthogonal by Löwdin's method, and our own script averages over energy, so counts and shares are approximate.", "A shell's centre is the mean energy of the middle 80% of its filled states, over all its element's atoms, and its marks are the means around their 10% and 90% points. Its count includes its share of the bonds, so a formally empty shell has one too.", "Energies are from the Fermi level, and states are counted down to −12 eV, or −17 for La 5d, Ga 4s, Ga 4p and C 2p. A shell may have gaps between its marks, so its centre is a mean and needn't be a level. Weight in a distant band can pull a mark far out, and the centre too.", "Densities of states are of both spins, and are converged to about 5%, except beside narrow peaks and in dips. Those at the Fermi level are averaged over about 0.1 eV, so beside a steep edge they take in its tail.", "The rest of the states lies in shells that aren't named, such as most elements' outer s, or in no orbital, as between the atoms. Most metals' empty p shells aren't projected on, so their neighbours' counts and shares take in part of that weight.", "The d shell of La is wide enough to take in part of the neighbours' states, so its weight in the filled states and at the Fermi level can be too high.", "The f shell of La is empty in the free atom, so its count is mixed in from other states, and its weight in the filled states and at the Fermi level depends much on the projection.", "The remaining notes are on the crystal's structure and ground state.", "r²SCAN puts the magnetic metals Cr, Fe and Co too low in energy beside many of their compounds, so one that has been made can seem unstable, most of all where that element is among its competing phases.", "r²SCAN can give a metal moments that are too large, or that the real one lacks, and can choose the wrong order."], "caution": "The crystal's structure or ground state is in some doubt; see the notes after the results.", "values": {"filled_shells": {"La 5d": {"electrons_per_atom": 2.1, "centre_eV": -2.53, "lower_mark_eV": null, "upper_mark_eV": -0.5}, "La 4f": {"electrons_per_atom": 0.2, "centre_eV": -1.92, "lower_mark_eV": -5.3, "upper_mark_eV": -0.4}, "Co 3d": {"electrons_per_atom": 7.8, "centre_eV": -2.24, "lower_mark_eV": -4.2, "upper_mark_eV": -0.9}, "Ga 4s": {"electrons_per_atom": 1.2, "centre_eV": -6.46, "lower_mark_eV": -7.7, "upper_mark_eV": -3.3}, "Ga 4p": {"electrons_per_atom": 2.2, "centre_eV": -2.12, "lower_mark_eV": -4.8, "upper_mark_eV": -0.6}, "C 2p": {"electrons_per_atom": 3.1, "centre_eV": -3.77, "lower_mark_eV": -5.0, "upper_mark_eV": -1.4}}, "states_at_the_fermi_level_per_eV_per_atom": 0.46, "mean_states_per_eV_per_atom_in_ranges_from_the_fermi_level": {"−1.5 to 0 eV": 0.75, "−0.3 to 0 eV": 0.38, "0 to 0.3 eV": 0.54, "0 to 1.5 eV": 0.7}, "shares_at_the_fermi_level_percent": {"Co 3d": 33, "La 5d": 30, "Ga 4p": 21, "C 2p": 5, "La 4f": 4, "Ga 4s": 2, "the rest": 5}, "states_at_the_fermi_level_per_eV_per_atom_of_its_element": {"La 5d": 0.48, "La 4f": 0.066, "Co 3d": 0.54, "Ga 4s": 0.028, "Ga 4p": 0.34, "C 2p": 0.16}}, "structure": {"cell": {"a": 11.29, "b": 4.153, "c": 7.258, "beta": 129.5}, "sites": [["La", "4i", 0.4477, 0, 0.7062], ["Co", "4i", 0.1854, 0, 0.0859], ["Ga", "4i", 0.1818, 0, 0.7495], ["C", "2a", 0, 0, 0]], "relaxed_in": "r²SCAN", "starting_structure": "a calculated one from the Alexandria database"}, "ground_state": {"method": "r²SCAN", "program": "our DFT code", "energy_above_hull_meV_per_atom": 14, "magnetic_order": "antiferromagnetic"}, "notes_on_the_results": {"notes": ["Part of La 5d lies far down, among the s bands, which pull its lower mark down to −7.5 eV, so that isn't given as a value.", "Within 1.5 eV of the Fermi level the density of states, per eV and atom and averaged over about 0.1 eV, is highest (1.19) at the lower end of that range. Within 1.5 eV of the Fermi level it is lowest (0.35) at −0.15 eV.", "The remaining notes are on the crystal's structure and ground state.", "In its magnetic order, a distortion strains the crystal by up to 0.8% and shifts atoms by up to 0.03 Å, which is averaged out in the structure that is given."]}, "run_times": {"this_property": ["Our DFT code, r²SCAN single point with density of states (14 atoms, 245 k-points, 1,296-point k-mesh for the density of states, spin-polarised): 8.7 min on 16 vCPUs (AMD EPYC)."]}}